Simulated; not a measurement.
{"formula": "Cu2ZnSnS4", "space_group": "I-42m", "property": "phonon spectrum", "method": {"name": "harmonic phonons by finite displacements in r²SCAN", "program": "The DFT code for the forces and phonopy 4.13 for the interpolation, with our own scripts for the force constants and sums", "known_error": "In our tests of r²SCAN on insulators without moments, the highest optical frequency at Γ, without any longitudinal shift, was typically 1.3% from the measured one (91 crystals) and the entropy at 298 K 1.2% (62), with nine in ten within about 6 and 4%, but one soft polar mode was 30% too low."}, "notes": ["The force constants are from frozen waves at 4 distinct wavevectors, on a superlattice that is at least 10 Å across.", "The LO–TO splitting is from Born charges and ε∞ found by perturbation theory with r²SCAN.", "The optical frequencies at Γ are without the shift of the longitudinal modes.", "The sums over the modes are given whether or not the crystal survives to each temperature, and leave out anharmonicity and thermal expansion.", "An instability between the calculated wavevectors could be missed, as could a weak one to a uniform strain.", "The Debye temperature is that of a Debye spectrum with the same mean frequency, and can lie far from the usual one, which rests on the sound waves.", "The dispersion's lines are in the reciprocal axes of the conventional cell, and run from Γ up to the wave that doubles the primitive cell. A point with * is interpolated, which is least sure for the lowest branches, and can make a real mode imaginary. At ζ = 0 the longitudinal modes have their shift for that direction.", "Wavevectors q are in the reciprocal axes of the conventional cell.", "The values leave out spin–orbit coupling.", "The remaining notes are on the crystal's structure and ground state.", "r²SCAN puts Cu's and Ag's filled d levels too high, so such a compound's gap is typically 0.6 to 1.1 eV too narrow, and can close."], "values": {"has_imaginary_modes": false, "highest_frequency_cm-1": 358, "optical_frequencies_at_gamma_cm-1": [75, 75, 83, 96, 102, 102, 152, 158, 158, 234, 234, 281, 286, 286, 290, 299, 301, 317, 329, 329, 349], "highest_longitudinal_frequency_at_gamma_cm-1": 356, "frequencies_at_zone_boundary_cm-1": {"q = (1/2, 1/2, 0)": [58, 59, 63, 64, 66, 71, 92, 96, 140, 147, 150, 158, 242, 247, 265, 276, 285, 293, 297, 303, 327, 327, 330, 357], "q = (0, 0, 1)": [63, 63, 68, 68, 71, 83, 90, 90, 119, 127, 164, 164, 247, 247, 276, 277, 280, 280, 304, 304, 328, 328, 328, 358], "q = (1/2, 0, 1/2)": [64, 69, 75, 77, 88, 89, 100, 101, 126, 137, 148, 149, 261, 263, 272, 273, 283, 286, 290, 298, 309, 330, 350, 354]}, "dispersion_cm-1": {"(ζ, 0, 0)": {"ζ = 0": [0, 0, 0, 75, 76, 83, 96, 102, 102, 152, 158, 158, 234, 249, 281, 286, 290, 295, 299, 301, 317, 329, 344, 349], "ζ = 1/4*": [41, 48, 68, 80, 84, 85, 86, 99, 103, 151, 153, 154, 244, 257, 274, 284, 285, 291, 297, 301, 311, 330, 349, 350], "ζ = 1/2*": [65, 69, 74, 75, 90, 93, 98, 100, 123, 142, 142, 152, 262, 264, 269, 276, 281, 288, 291, 296, 309, 330, 349, 355], "ζ = 3/4*": [64, 70, 72, 76, 82, 84, 93, 94, 125, 130, 155, 160, 252, 253, 275, 278, 280, 283, 296, 301, 314, 329, 347, 354], "ζ = 1": [63, 63, 68, 68, 71, 83, 90, 90, 119, 127, 164, 164, 247, 247, 276, 277, 280, 280, 304, 304, 328, 328, 328, 358]}, "(ζ, ζ, 0)": {"ζ = 0": [0, 0, 0, 75, 76, 83, 96, 102, 102, 152, 158, 158, 234, 249, 281, 286, 290, 295, 299, 301, 317, 329, 344, 349], "ζ = 1/8*": [23, 34, 55, 76, 82, 84, 90, 100, 103, 152, 154, 158, 236, 255, 277, 285, 285, 296, 299, 301, 314, 329, 344, 352], "ζ = 1/4*": [41, 63, 76, 78, 78, 90, 90, 94, 105, 148, 152, 157, 241, 265, 270, 277, 279, 294, 300, 301, 312, 329, 343, 355], "ζ = 3/8*": [54, 66, 68, 73, 75, 76, 84, 97, 129, 146, 153, 157, 245, 250, 269, 276, 286, 289, 298, 303, 319, 328, 338, 357], "ζ = 1/2": [58, 59, 63, 64, 66, 71, 92, 96, 140, 147, 150, 158, 242, 247, 265, 276, 285, 293, 297, 303, 327, 327, 330, 357]}, "(0, 0, ζ)": {"ζ = 0": [0, 0, 0, 75, 75, 83, 96, 102, 102, 152, 158, 158, 234, 234, 281, 286, 286, 299, 301, 306, 317, 329, 329, 356], "ζ = 1/4*": [22, 22, 37, 75, 75, 81, 94, 100, 100, 151, 159, 159, 235, 235, 280, 286, 286, 298, 300, 302, 322, 329, 329, 356], "ζ = 1/2*": [41, 41, 70, 75, 75, 77, 90, 96, 96, 147, 161, 161, 240, 240, 279, 283, 283, 287, 302, 302, 327, 328, 328, 356], "ζ = 3/4*": [55, 55, 72, 72, 73, 85, 92, 92, 100, 138, 163, 163, 245, 245, 278, 279, 281, 281, 303, 304, 328, 328, 328, 357], "ζ = 1": [63, 63, 68, 68, 71, 83, 90, 90, 119, 127, 164, 164, 247, 247, 276, 277, 280, 280, 304, 304, 328, 328, 328, 358]}}, "density_of_states": {"bin_width_cm-1": 20, "percent_of_modes": [0, 1, 3, 14, 14, 2, 3, 11, 0, 0, 0, 0, 6, 9, 15, 6, 5, 8]}, "mean_frequency_cm-1": 198, "mean_frequency_by_element_cm-1": {"Cu": 114, "Zn": 143, "Sn": 141, "S": 267}, "debye_temperature_of_the_mean_frequency_K": 380, "widest_gap_cm-1": 70, "branch_groups": [{"branches": 12, "range_cm-1": [0, 164], "kinetic_energy_percent": {"Cu": 45, "Zn": 20, "Sn": 20, "S": 14}}, {"branches": 12, "range_cm-1": [234, 358], "kinetic_energy_percent": {"S": 86}}], "zero_point_energy_meV_per_atom": 36.8, "vibrational_free_energy_meV_per_atom": {"50 K": 36, "100 K": 32, "200 K": 14, "298 K": -14, "600 K": -141, "1000 K": -370}, "vibrational_entropy_J_per_K_mol_atoms": {"50 K": 3.9, "100 K": 10.9, "200 K": 23.0, "298 K": 31.7, "600 K": 48.3, "1000 K": 60.8}, "isochoric_heat_capacity_J_per_K_mol_atoms": {"50 K": 7.0, "100 K": 13.8, "200 K": 20.5, "298 K": 22.7, "600 K": 24.4, "1000 K": 24.7}, "isochoric_specific_heat_at_298_K_J_per_g_K": 0.414, "mean_on_site_force_constant_N_per_m": {"Cu": 62, "Zn": 101, "Sn": 206, "S": 147}, "rms_displacement_along_one_axis_at_298_K_Å": {"Cu": 0.125, "Zn": 0.106, "Sn": 0.091, "S": 0.095}, "rms_displacement_along_one_axis_at_0_K_Å": {"Cu": 0.053, "Zn": 0.048, "Sn": 0.038, "S": 0.05}, "rms_displacement_by_axis_at_298_K_Å": {"Cu": {"c": 0.125, "perpendicular to c": 0.124}, "Zn": {"c": 0.108, "perpendicular to c": 0.106}, "Sn": {"c": 0.09, "perpendicular to c": 0.091}, "S": {"c": 0.092, "perpendicular to c": 0.096}}}, "measured": ["Measured on Cu2ZnSnS4 (I-4): Debye temperature 302 K (single crystal, calorimetric, heat capacity below 7 K).", "Measured on Cu2ZnSnS4 (I-4): heat capacity 190 J/(mol K), or 23.75 J/(K·mol of atoms) (polycrystal, 295 K, relaxation calorimetry).", "Measured on Cu2ZnSnS4 (I-4): heat capacity 190 J/(mol K) (polycrystal, 295 K, relaxation calorimetry).", "Measured on ZnCu2SnS4 (I-4): highest zone-centre phonon 352 cm⁻¹ (single crystal, polarised Raman scattering)."], "structure": {"cell": {"a": 5.404, "c": 10.855}, "sites": [["Cu", "4d", 0, 0.5, 0.25], ["Zn", "2a", 0, 0, 0], ["Sn", "2b", 0, 0, 0.5], ["S", "8i", 0.2424, 0.2424, 0.1328]], "relaxed_in": "r²SCAN", "starting_structure": "a calculated one from the Materials Project"}, "ground_state": {"method": "r²SCAN", "program": "dft", "energy_above_hull_meV_per_atom": 5, "magnetic_order": "none"}, "notes_on_the_results": {"notes": ["The zone's boundary is listed only where a wave doubles the cell. The softest mode there has 78% of its kinetic energy on Cu and 22% on S, and moves the atoms mostly perpendicular to c. Cu moves furthest."]}, "run_times": {"this_property": ["r²SCAN single point (8 atoms, 8×8×8 k-mesh): 18 s on 4 vCPUs (AMD EPYC).", "r²SCAN single point, 34 runs: from 14 s (8 atoms, 8×8×8 k-mesh) to 39 s (16 atoms, 256 k-points) on 16 vCPUs, summing to 15 min.", "r²SCAN DFPT permittivity and Born charges with their ground state (8 atoms, 245 k-points, further k-points of its own for the field's response): 35 s on 16 vCPUs (AMD EPYC).", "phonopy, phonon spectrum and thermal properties from given force constants (8 atoms): 3 s on 4 vCPUs (AMD EPYC).", "phonopy, phonon density of states from given force constants (8 atoms): 1 s on 4 vCPUs (AMD EPYC).", "phonopy, phonon dispersion from given force constants (8 atoms): 2 s on 4 vCPUs (AMD EPYC).", "Together these used 4.2 vCPU-hours."]}}